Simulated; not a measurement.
{"formula": "K9Fe2O7", "space_group": "P2_13", "property": "effective masses", "method": {"name": "r²SCAN+U without spin–orbit coupling or phonons, as the bare bands' conductivity masses, averaged over each edge's carriers at 300 K", "program": "The DFT code and BoltzTraP2 26.3.1"}, "notes": ["The distance to the next band is the least at one k-point, among the states within 0.1 eV of the edge.", "A density-of-states mass is that of one band with both spins which would hold as many carriers.", "The moments are held in their order, which a real crystal may have lost at 300 K. Another order, even of nearly the same energy, can halve or double a heavy mass.", "Values are capped at 50 mₑ. A heavier mass is only rough, and the interpolation's noise can make it far too light.", "These masses can depend strongly on the U, and with the same U two codes differed by a quarter in one of our tests. Real carriers in such a crystal may hop as small polarons, which are left out.", "Coordinates of k are in the reciprocal axes of the conventional cell.", "The remaining notes are on the crystal's structure and ground state.", "In our tests on oxides, the gap in r²SCAN with a U missed measured ones by 0.5 eV on average, and was about as often too wide as too narrow.", "r²SCAN+U can choose the wrong magnetic order, or give one to a crystal that really has none."], "caution": "Some of these results are doubtful; see the notes after them.", "values": {"electron_mass_mₑ": 0.46, "electron_density_of_states_mass_mₑ": 0.29, "effective_density_of_conduction_states_at_300_K_per_cm3": 3.9e+18, "conduction_bottom_at": "Γ", "distance_to_the_next_conduction_band_of_its_spin_eV": 1.14, "distance_to_the_conduction_bottom_of_the_other_spin_eV": 0.37, "hole_mass_mₑ": "over 50", "hole_density_of_states_mass_mₑ": 20, "effective_density_of_valence_states_at_300_K_per_cm3": 2.3e+21, "valence_top_at": "near k = (0.19, 0.19, 0.19)", "distance_to_the_next_valence_band_of_its_spin_eV": 0.0, "distance_to_the_valence_top_of_the_other_spin_eV": 0.26}, "structure": {"cell": {"a": 10.942}, "sites": [["K", "4a", 0.0189, 0.0189, 0.0189], ["K", "4a", 0.1823, 0.1823, 0.1823], ["K", "4a", 0.8511, 0.8511, 0.8511], ["K", "12b", 0.0296, 0.788, 0.5837], ["K", "12b", 0.0359, 0.7458, 0.089], ["Fe", "4a", 0.3476, 0.3476, 0.3476], ["Fe", "4a", 0.6775, 0.6775, 0.6775], ["O", "4a", 0.4496, 0.4496, 0.4496], ["O", "12b", 0.0651, 0.6925, 0.3327], ["O", "12b", 0.0921, 0.8169, 0.8451]], "relaxed_in": "r²SCAN+U (U = 2.5 eV on Fe)", "starting_structure": "a calculated one from the Materials Project"}, "ground_state": {"method": "r²SCAN+U", "program": "dft", "energy_above_hull_meV_per_atom": 0, "magnetic_order": "ferromagnetic", "kind_of_order_is_decided_in_this_method": false}, "notes_on_the_results": {"notes": ["The valence band comes within 0.02 eV of its top at Γ too.", "Holes, whose edge lies at a point near k = (0.19, 0.19, 0.19): 170 mₑ in all directions. Their band comes within 0.02 eV of that edge at Γ, where the gap counts as direct. Their density-of-states mass, that of one band with both spins which would hold as many carriers as all their valleys do, is 20.2 mₑ. At the edge's own wavevector, the next band of its spin lies 0.02 eV lower. Among the states within 0.1 eV of the edge, that vertical distance falls to zero. The other spin's edge lies about 0.26 eV lower.", "HSE06 puts a band edge in another valley, so the masses may differ from these.", "HSE06 puts the valence top in the other spin, so the holes' masses may differ from these.", "The remaining notes are on the crystal's structure and ground state.", "The magnetic order is undecided, since the lowest states are too close to rank with confidence.", "The gap depends on the order: in r²SCAN+U and on the same k-points, another state, with opposed spins and no net moment, has a gap that is 0.18 eV wider."], "on_the_method": {"known_error": "We have no test on magnets or on bands as narrow as its holes', whose masses depend strongly on the functional and the U, and whose real carriers often hop as small polarons."}}, "run_times": {"this_property": ["r²SCAN+U single point with band energies, 8 runs (72 atoms, 32 k-points, spin-polarised): from 53 s (bands at 8 k-points) to 16 min (bands at 160 k-points) on 16 vCPUs, summing to 57 min.", "BoltzTraP2, band interpolation and Boltzmann transport (72 atoms, 26 bands, 64 irreducible k-points): 3 s on 4 vCPUs (AMD EPYC).", "Together these used 15 vCPU-hours."]}}